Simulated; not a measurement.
{"subject": "A step of wet etching: the Si–O bond of Si(OH)₂–O in the ring Si(OH)₂O(Si(OH)₂O)₂, attacked in water by H₃PO₄, with 3 further water molecules", "context": "The cluster is a free molecule that stands for one site of strained SiO₂, with no lattice to hold it. The etchant is met in hot phosphoric acid. Clusters and etchants are crossed systematically, so this needn't be a workable etch, and one step's rate isn't a film's etch rate.", "cluster_smiles": "O[Si]1(O)O[Si](O)(O)[O:2][Si:1](O)(O)O1", "etchant_smiles": "[OH:3]P(O)(O)=O", "numbered_atoms": "1 is the centre, 2 leaves it, and 3 or an atom like it attacks. Protons on N, O, S and halogens are free to move, so the names are of the starting forms.", "total_charge": 0, "method": {"search": "A learned potential (OrbMol-v2), with a correction for the solvent that we fitted to DFT, searched at random for the complexes, intermediates and saddles, with protons passing directly or by way of the other molecules. It kept only paths on which the named etchant breaks the named bond, though a water may bind the centre too, and which leave the cluster's other bonds whole. So an attack by another of the molecules, on another bond or on a capping group may be faster. Most of that search ran on a quicker network that we taught to copy the potential, which then refined the lowest. All structures are closed shells, so no path by way of radicals, or of the solid's own electrons and holes, was searched.", "structures_and_vibrations": "B3LYP-D4 in PySCF, in a C-PCM continuum of water with SMD's radii (but at least 2 Å for metals), then converged the lowest candidates, followed each saddle downhill to both its ends by relaxations in short steps, and gave the vibrations, by differences of its forces. Its basis is def2-SVP on H to F, and def2-TZVP on heavier atoms without the main groups' f functions, with diffuse functions on N, chalcogens and halogens. Every structure, vibration and energy here is from DFT or beyond. ", "energies": "Final energies are single points by PySCF, in the def2-TZVPD basis with density fitting, in SMD's continuum of water at 25 °C, with SMD18's radii for Br and I and at least 2 Å for each metal. Elements past Kr have def2's scalar-relativistic core potentials, and there is no other relativity, no spin–orbit coupling and no counterpoise correction. The second continuum is C-PCM, with 1.2 times the van der Waals radii (1.32 Å for H, and at least 2.4 Å for metals) and no surface tensions. The values in a vacuum are on the same structures. There most ions with two or more negative charges don't bind their last electrons, which only the basis holds in. CCSD(T) is a composite estimate of its basis limit in a vacuum, with ωB97M-V's solvation energy added: Hartree–Fock in quadruple zeta, MP2's correlation extrapolated from triple and quadruple zeta (both by PySCF), and Psi4's DLPNO-CCSD(T) less its local MP2 in triple zeta, with its normal cut-offs, but for a tight one on pairs and looser ones on triples. The bases are jun-cc-pV(n+d)Z for H, B to F and Al to Cl, cc-pwCVnZ for the d block, and aug-cc-pwCVnZ less its highest diffuse shell for the heavier p block, with core potentials from Cu on. The d block's outer cores and the heavier p block's d shells are correlated, and other cores are frozen. On 14 small reactions of ours, the local approximation was 0.014 eV (0.6% of their mean size) from canonical CCSD(T) on average, and at most 0.04 eV (3%), and bound every complex a little too weakly.", "charges_and_bond_orders": "Charges, Wiberg's bond orders (both in intrinsic atomic orbitals) and frontier levels are ωB97M-V's in SMD. Atoms are numbered by their lines in that point's own structure, and angles are in degrees.", "free_energies": "A free energy adds to each method's energy the zero-point and thermal terms of a rigid rotor and harmonic oscillator, with Grimme's free-rotor entropy for soft modes, at 1 mol/L. Each state is the lowest arrangement that was found for it, with no symmetry number or entropy of conformers, so values are for one bond. Changes of conformer and of hydrogen bonds, the moves of protons away from an intermediate's centre or within the reactants' and products' complexes, and a metal's uptake of water are all taken to be fast.", "barriers_and_rates": "The barrier is the largest rise in free energy along the path, from the separate reactants, their complex, or any intermediate that is reached before that rise's top. B3LYP-D4, with estimated thermal terms, judges which minima off the path are so reached. But where such a minimum seemed deep enough to raise the barrier, and its way in lay within about 30 kJ/mol of that top, ωB97M-V at 25 °C settles it for all methods. Every method's barrier is along the path that is lowest by ωB97M-V, which needn't be its own lowest. Rates are Eyring's, with no tunnelling or recrossing. The continuum is that of pure water at 25 °C at every temperature, which is a rough stand-in for a hot or concentrated bath, and its own entropy is counted in the energy. Bringing molecules together costs a gas's entropy here, so a barrier from the separate reactants probably grows too fast with temperature, by roughly 15 kJ/mol in 100 K, and these rates give no reliable activation energy."}, "known_errors": "These calculations missed their check against measurements, in every method. On 31 measured rates of molecules in water, ωB97M-V's barriers are 13 kJ/mol (17%) off on average, which is over a hundredfold in rate. It orders 49 of 53 clearly different pairs of molecules' rates rightly, but its differences are about as far off as the measured ones are large. Against 19 etch rates of Si, Ge and their compounds, each taken as one site's barrier, it's 27 kJ/mol (30%) off, and orders only 16 of 21 clear pairs rightly, so it doesn't predict selectivities. Its 22 activation energies are 30 kJ/mol (51%) too low on average. No molecule tested an oxidation, fluoride's attack on Si, or any bond of Si or Ge but Si–O, and nothing tested HfO₂, ZrO₂, a low-k film or any III–V compound but AlN. For Si–O bonds, ωB97M-V's barriers are 13 kJ/mol (19%) too high on average for four methylsiloxanes with H₃O⁺ and OH⁻, but 30 (30%) too low against six etch rates of silica. In our own tests, three new searches in place of the one, with an earlier and less thorough way of following them up, moved 102 barriers by 4 kJ/mol (6%) on average, 13 of them by over 10, and by at most 26. Converging and vibrating the structures again in a triple-zeta basis on every atom moved 21 smaller cases' barriers by 1.2 kJ/mol (1.4%) on average, and by at most 4. The forces leave out the grid's response. Adding it, on a finer grid, moved 34 structures' free energies by 0.3 kJ/mol on average (0.4% of a typical barrier), and by at most 3.", "separate_reactants": {"about": "The zero of every level is the cluster alone at 1 mol/L, and the etchant together with its waters at 1 mol/L, each in the continuum.", "cluster": {"centre": "Si9", "centre's_charge": 1.97, "centre's_neighbours": [{"atoms": "Si9–O8", "group": "O(Si), which leaves", "length_ang": 1.641, "bond_order": 0.7, "charge": -1.02, "hydrogen_bonds_accepted": 0}, {"atoms": "Si9–O10", "group": "OH", "length_ang": 1.623, "bond_order": 0.78, "charge": -0.9, "hydrogen_bonds_accepted": 0, "angle_from_the_leaving_atom": 112}, {"atoms": "Si9–O11", "group": "OH", "length_ang": 1.623, "bond_order": 0.77, "charge": -0.9, "hydrogen_bonds_accepted": 0, "angle_from_the_leaving_atom": 112}, {"atoms": "Si9–O12", "group": "O(Si)", "length_ang": 1.641, "bond_order": 0.7, "charge": -1.03, "hydrogen_bonds_accepted": 0, "angle_from_the_leaving_atom": 105}], "highest_filled_eV": -11.566, "lowest_empty_eV": 0.391}, "etchant_with_its_waters": {"molecules": "H₃PO₄ + 3 H₂O", "highest_filled_eV": -11.023, "imaginary_modes_counted_as_real_per_cm": ["14i"]}}, "mechanism": "associative: the centre takes a new group, and the bond breaks afterwards", "lowest_path_found": [{"point": "the reactants' complex", "molecules": "Si₃H₆O₉ + H₃PO₄ + 3 H₂O", "free_energy_at_25_C_kJ_per_mol": {"ωB97M-V": 5.7, "PBE0-D3(BJ)": -6.8, "r²SCAN-D4": -8.8, "LC-ωPBE-D3(BJ)": 4.0, "ωB97M-V in C-PCM": 2.2}, "energy_without_thermal_terms_by_ωB97M-V_kJ_per_mol": -73.1, "centre": "Si9", "centre's_charge": 1.96, "centre's_neighbours": [{"atoms": "Si9–O8", "group": "O(Si), which leaves", "length_ang": 1.639, "bond_order": 0.7, "charge": -1.02, "hydrogen_bonds_accepted": 0}, {"atoms": "Si9–O10", "group": "OH", "length_ang": 1.626, "bond_order": 0.76, "charge": -0.9, "hydrogen_bonds_accepted": 1, "angle_from_the_leaving_atom": 111}, {"atoms": "Si9–O11", "group": "OH", "length_ang": 1.621, "bond_order": 0.78, "charge": -0.9, "hydrogen_bonds_accepted": 0, "angle_from_the_leaving_atom": 113}, {"atoms": "Si9–O12", "group": "O(Si)", "length_ang": 1.642, "bond_order": 0.7, "charge": -1.02, "hydrogen_bonds_accepted": 0, "angle_from_the_leaving_atom": 106}]}, {"point": "saddle 1", "what": "Between the two ends of its descents, Si9–O16 forms and H25 moves from O18 to O10.", "unstable_mode_per_cm": "103i", "that_mode_mostly_changes": ["Si9–O16"], "free_energy_at_25_C_kJ_per_mol": {"ωB97M-V": 70.0, "PBE0-D3(BJ)": 67.8, "r²SCAN-D4": 63.2, "LC-ωPBE-D3(BJ)": 70.7, "ωB97M-V in C-PCM": 75.7}, "energy_without_thermal_terms_by_ωB97M-V_kJ_per_mol": -17.8, "centre": "Si9", "centre's_charge": 1.9, "centre's_neighbours": [{"atoms": "Si9–O8", "group": "O(Si), which leaves", "length_ang": 1.653, "bond_order": 0.67, "charge": -1.02, "hydrogen_bonds_accepted": 0}, {"atoms": "Si9–O10", "group": "OH", "length_ang": 1.728, "bond_order": 0.57, "charge": -0.84, "hydrogen_bonds_accepted": 1, "angle_from_the_leaving_atom": 93}, {"atoms": "Si9–O11", "group": "OH", "length_ang": 1.628, "bond_order": 0.81, "charge": -0.9, "hydrogen_bonds_accepted": 0, "angle_from_the_leaving_atom": 125}, {"atoms": "Si9–O12", "group": "O(Si)", "length_ang": 1.656, "bond_order": 0.67, "charge": -1.03, "hydrogen_bonds_accepted": 0, "angle_from_the_leaving_atom": 111}, {"atoms": "Si9–O16", "group": "O(P)", "length_ang": 2.129, "bond_order": 0.28, "charge": -1.0, "hydrogen_bonds_accepted": 0, "angle_from_the_leaving_atom": 85}], "other_changing_bonds": [{"atoms": "O10–H25", "length_ang": 1.434, "bond_order": 0.24}, {"atoms": "O18–H25", "length_ang": 1.065, "bond_order": 0.59}]}, {"point": "intermediate 1", "what": "an adduct", "molecules": "Si₃H₉PO₁₃ + 3 H₂O", "free_energy_at_25_C_kJ_per_mol": {"ωB97M-V": 47.8, "PBE0-D3(BJ)": 46.6, "r²SCAN-D4": 44.9, "LC-ωPBE-D3(BJ)": 47.5, "ωB97M-V in C-PCM": 46.8}, "energy_without_thermal_terms_by_ωB97M-V_kJ_per_mol": -39.8, "centre": "Si9", "centre's_charge": 1.9, "centre's_neighbours": [{"atoms": "Si9–O8", "group": "O(Si), which leaves", "length_ang": 1.662, "bond_order": 0.66, "charge": -1.03, "hydrogen_bonds_accepted": 0}, {"atoms": "Si9–O10", "group": "OH₂", "length_ang": 1.917, "bond_order": 0.38, "charge": -0.7, "hydrogen_bonds_accepted": 0, "angle_from_the_leaving_atom": 90}, {"atoms": "Si9–O11", "group": "OH", "length_ang": 1.635, "bond_order": 0.8, "charge": -0.91, "hydrogen_bonds_accepted": 0, "angle_from_the_leaving_atom": 123}, {"atoms": "Si9–O12", "group": "O(Si)", "length_ang": 1.66, "bond_order": 0.66, "charge": -1.03, "hydrogen_bonds_accepted": 0, "angle_from_the_leaving_atom": 110}, {"atoms": "Si9–O16", "group": "O(P)", "length_ang": 1.786, "bond_order": 0.49, "charge": -0.97, "hydrogen_bonds_accepted": 0, "angle_from_the_leaving_atom": 94}]}, {"point": "saddle 2", "what": "Between the two ends of its descents, Si9–O8 breaks, H28 moves from O15 to O8, H32 moves from O11 to O19 and H34 moves from O19 to O20.", "unstable_mode_per_cm": "782i", "that_mode_mostly_changes": ["O8–H28", "O15–H28"], "free_energy_at_25_C_kJ_per_mol": {"ωB97M-V": 75.4, "PBE0-D3(BJ)": 62.4, "r²SCAN-D4": 54.1, "LC-ωPBE-D3(BJ)": 69.5, "ωB97M-V in C-PCM": 74.4}, "energy_without_thermal_terms_by_ωB97M-V_kJ_per_mol": -2.3, "centre": "Si9", "centre's_charge": 1.9, "centre's_neighbours": [{"atoms": "Si9–O8", "group": "O(Si), which leaves", "length_ang": 2.063, "bond_order": 0.33, "charge": -0.94, "hydrogen_bonds_accepted": 1}, {"atoms": "Si9–O10", "group": "OH", "length_ang": 1.645, "bond_order": 0.77, "charge": -0.9, "hydrogen_bonds_accepted": 0, "angle_from_the_leaving_atom": 85}, {"atoms": "Si9–O11", "group": "OH", "length_ang": 1.726, "bond_order": 0.58, "charge": -0.85, "hydrogen_bonds_accepted": 1, "angle_from_the_leaving_atom": 179}, {"atoms": "Si9–O12", "group": "O(Si)", "length_ang": 1.637, "bond_order": 0.7, "charge": -1.01, "hydrogen_bonds_accepted": 0, "angle_from_the_leaving_atom": 89}, {"atoms": "Si9–O17", "group": "O(P)", "length_ang": 1.677, "bond_order": 0.63, "charge": -0.98, "hydrogen_bonds_accepted": 0, "angle_from_the_leaving_atom": 86}], "other_changing_bonds": [{"atoms": "O8–H28", "length_ang": 1.218, "bond_order": 0.4}, {"atoms": "O11–H32", "length_ang": 1.485, "bond_order": 0.21}, {"atoms": "O15–H28", "length_ang": 1.198, "bond_order": 0.43}, {"atoms": "O19–H32", "length_ang": 1.046, "bond_order": 0.62}, {"atoms": "O19–H34", "length_ang": 1.087, "bond_order": 0.56}, {"atoms": "O20–H34", "length_ang": 1.386, "bond_order": 0.28}]}, {"point": "the products' complex", "molecules": "Si₃H₈PO₁₃⁻ + H₃O⁺ + 2 H₂O", "free_energy_at_25_C_kJ_per_mol": {"ωB97M-V": 26.2, "PBE0-D3(BJ)": 13.7, "r²SCAN-D4": 10.2, "LC-ωPBE-D3(BJ)": 23.8, "ωB97M-V in C-PCM": 28.9}, "energy_without_thermal_terms_by_ωB97M-V_kJ_per_mol": -59.7, "centre": "Si9", "centre's_charge": 1.96, "centre's_neighbours": [{"atoms": "Si9–O8", "group": "OH(Si), which leaves", "length_ang": 3.397, "bond_order": 0, "charge": -0.92, "hydrogen_bonds_accepted": 1}, {"atoms": "Si9–O10", "group": "OH", "length_ang": 1.621, "bond_order": 0.79, "charge": -0.91, "hydrogen_bonds_accepted": 0}, {"atoms": "Si9–O11", "group": "OH", "length_ang": 1.629, "bond_order": 0.75, "charge": -0.88, "hydrogen_bonds_accepted": 1}, {"atoms": "Si9–O12", "group": "O(Si)", "length_ang": 1.615, "bond_order": 0.72, "charge": -1.02, "hydrogen_bonds_accepted": 0}, {"atoms": "Si9–O17", "group": "O(P)", "length_ang": 1.642, "bond_order": 0.68, "charge": -0.98, "hydrogen_bonds_accepted": 0}]}], "barrier": {"at_25_C_kJ_per_mol": {"ωB97M-V": 75.4, "PBE0-D3(BJ)": 74.6, "r²SCAN-D4": 72.1, "LC-ωPBE-D3(BJ)": 70.7, "ωB97M-V in C-PCM": 75.7}, "range_over_the_methods_kJ_per_mol": 5.0, "that_range_as_percent_of_ωB97M-V's_barrier": 7, "by_ωB97M-V_it_runs": "from the separate reactants to saddle 2", "its_parts_by_ωB97M-V_kJ_per_mol": {"energy_in_a_vacuum": -118.9, "the_continuum": 116.6, "zero_point_energy": 7.5, "thermal_enthalpy": -10.0, "minus_T_times_entropy": 80.2}, "the_same_rise_by_the_structures'_B3LYP-D4_kJ_per_mol": 55.3}, "rates": [{"celsius": 25, "barrier_by_ωB97M-V_kJ_per_mol": 75.4, "log10_of_the_rate_per_second_with_1_mol_per_L_of_etchant": {"ωB97M-V": -0.4, "PBE0-D3(BJ)": -0.3, "r²SCAN-D4": 0.2, "LC-ωPBE-D3(BJ)": 0.4, "ωB97M-V in C-PCM": -0.5}, "log10_of_the_dilute_rate_constant_from_the_separate_reactants_by_ωB97M-V_L_per_mol_s": -0.4}, {"celsius": 80, "barrier_by_ωB97M-V_kJ_per_mol": 89.7, "log10_of_the_rate_per_second_with_1_mol_per_L_of_etchant": {"ωB97M-V": -0.4, "PBE0-D3(BJ)": 0.8, "r²SCAN-D4": 1.4, "LC-ωPBE-D3(BJ)": 0.3, "ωB97M-V in C-PCM": -0.4}}, {"celsius": 160, "barrier_by_ωB97M-V_kJ_per_mol": 110.5, "log10_of_the_rate_per_second_with_1_mol_per_L_of_etchant": {"ωB97M-V": -0.4, "PBE0-D3(BJ)": 0.6, "r²SCAN-D4": 1.2, "LC-ωPBE-D3(BJ)": 0.3, "ωB97M-V in C-PCM": -0.3}}], "another_path": {"mechanism": "associative: the centre takes a new group, and the bond breaks afterwards", "points": ["the reactants' complex", {"point": "saddle 3", "what": "Between the two ends of its descents, Si9–O16 forms.", "unstable_mode_per_cm": "108i", "that_mode_mostly_changes": ["Si9–O16"], "free_energy_at_25_C_kJ_per_mol": {"ωB97M-V": 57.9, "PBE0-D3(BJ)": 53.5, "r²SCAN-D4": 49.9, "LC-ωPBE-D3(BJ)": 59.4, "ωB97M-V in C-PCM": 64.8}, "energy_without_thermal_terms_by_ωB97M-V_kJ_per_mol": -29.9, "centre": "Si9", "centre's_charge": 1.9, "centre's_neighbours": [{"atoms": "Si9–O8", "group": "O(Si), which leaves", "length_ang": 1.651, "bond_order": 0.68, "charge": -1.02, "hydrogen_bonds_accepted": 0}, {"atoms": "Si9–O10", "group": "OH", "length_ang": 1.67, "bond_order": 0.68, "charge": -0.86, "hydrogen_bonds_accepted": 1, "angle_from_the_leaving_atom": 116}, {"atoms": "Si9–O11", "group": "OH", "length_ang": 1.644, "bond_order": 0.76, "charge": -0.9, "hydrogen_bonds_accepted": 0, "angle_from_the_leaving_atom": 119}, {"atoms": "Si9–O12", "group": "O(Si)", "length_ang": 1.684, "bond_order": 0.62, "charge": -1.03, "hydrogen_bonds_accepted": 0, "angle_from_the_leaving_atom": 100}, {"atoms": "Si9–O16", "group": "O(P)", "length_ang": 2.177, "bond_order": 0.27, "charge": -1.01, "hydrogen_bonds_accepted": 0, "angle_from_the_leaving_atom": 85}]}, {"point": "intermediate 2", "what": "an adduct", "molecules": "Si₃H₈PO₁₃⁻ + H₃O⁺ + 2 H₂O", "free_energy_at_25_C_kJ_per_mol": {"ωB97M-V": 48.3, "PBE0-D3(BJ)": 44.8, "r²SCAN-D4": 40.0, "LC-ωPBE-D3(BJ)": 47.5, "ωB97M-V in C-PCM": 46.2}, "energy_without_thermal_terms_by_ωB97M-V_kJ_per_mol": -40.1, "centre": "Si9", "centre's_charge": 1.87, "centre's_neighbours": [{"atoms": "Si9–O8", "group": "O(Si), which leaves", "length_ang": 1.674, "bond_order": 0.63, "charge": -1.02, "hydrogen_bonds_accepted": 0}, {"atoms": "Si9–O10", "group": "OH", "length_ang": 1.682, "bond_order": 0.69, "charge": -0.87, "hydrogen_bonds_accepted": 1, "angle_from_the_leaving_atom": 119}, {"atoms": "Si9–O11", "group": "OH", "length_ang": 1.674, "bond_order": 0.7, "charge": -0.89, "hydrogen_bonds_accepted": 1, "angle_from_the_leaving_atom": 116}, {"atoms": "Si9–O12", "group": "O(Si)", "length_ang": 1.74, "bond_order": 0.57, "charge": -1.04, "hydrogen_bonds_accepted": 0, "angle_from_the_leaving_atom": 95}, {"atoms": "Si9–O16", "group": "O(P)", "length_ang": 1.856, "bond_order": 0.44, "charge": -0.98, "hydrogen_bonds_accepted": 0, "angle_from_the_leaving_atom": 88}], "imaginary_modes_counted_as_real_per_cm": ["91i"]}, {"point": "saddle 4", "what": "Between the two ends of its descents, Si9–O8 breaks and H28 moves from O15 to O8.", "unstable_mode_per_cm": "337i", "that_mode_mostly_changes": ["O8–H28", "O15–H28"], "free_energy_at_25_C_kJ_per_mol": {"ωB97M-V": 77.5, "PBE0-D3(BJ)": 66.6, "r²SCAN-D4": 60.3, "LC-ωPBE-D3(BJ)": 74.3, "ωB97M-V in C-PCM": 77.1}, "energy_without_thermal_terms_by_ωB97M-V_kJ_per_mol": -5.7, "centre": "Si9", "centre's_charge": 1.9, "centre's_neighbours": [{"atoms": "Si9–O8", "group": "O(Si), which leaves", "length_ang": 2.151, "bond_order": 0.29, "charge": -0.99, "hydrogen_bonds_accepted": 1}, {"atoms": "Si9–O10", "group": "OH", "length_ang": 1.644, "bond_order": 0.77, "charge": -0.9, "hydrogen_bonds_accepted": 0, "angle_from_the_leaving_atom": 83}, {"atoms": "Si9–O11", "group": "OH", "length_ang": 1.698, "bond_order": 0.62, "charge": -0.89, "hydrogen_bonds_accepted": 1, "angle_from_the_leaving_atom": 179}, {"atoms": "Si9–O12", "group": "O(Si)", "length_ang": 1.636, "bond_order": 0.7, "charge": -1.01, "hydrogen_bonds_accepted": 0, "angle_from_the_leaving_atom": 87}, {"atoms": "Si9–O17", "group": "O(P)", "length_ang": 1.681, "bond_order": 0.62, "charge": -0.97, "hydrogen_bonds_accepted": 0, "angle_from_the_leaving_atom": 84}], "other_changing_bonds": [{"atoms": "O8–H28", "length_ang": 1.331, "bond_order": 0.3}, {"atoms": "O15–H28", "length_ang": 1.111, "bond_order": 0.52}]}, "the products' complex"], "barrier_at_25_C_kJ_per_mol": {"ωB97M-V": 77.5, "PBE0-D3(BJ)": 73.4, "r²SCAN-D4": 69.2, "LC-ωPBE-D3(BJ)": 74.3, "ωB97M-V in C-PCM": 77.1}}, "net_reaction": {"about": "That bond's reaction with the neutral reagent, between separate molecules in the continuum with no explicit water, each at 1 mol/L but for water, which is pure. Against eight measured equilibria, ωB97M-V's net reactions are 28 kJ/mol (109%) too favourable for the four in which HF replaces a borate's OH, and 6 (47%) off on average for the rest.", "smiles": "O=P(O)(O)O + O[Si]1(O)O[Si](O)(O)O[Si](O)(O)O1 >> O=P(O)(O)O[Si](O)(O)O[Si](O)(O)O[Si](O)(O)O", "free_energy_at_25_C_kJ_per_mol": {"ωB97M-V": 6.8, "PBE0-D3(BJ)": -1.2, "r²SCAN-D4": -1.2, "LC-ωPBE-D3(BJ)": 4.7, "CCSD(T)": 8.6, "ωB97M-V in C-PCM": 2.2}, "energy_without_thermal_terms_by_ωB97M-V_kJ_per_mol": -54.2}, "starts_in_the_search": 10476, "series": ["Rings of O and Si(OH)₂, in which what changes is the ring's size", "Si(OH)₂–O in the ring Si(OH)₂O(Si(OH)₂O)₂ with each etchant"], "structures_ang": {"the separate cluster": ["O -1.365 0.629 2.575", "Si -0.656 -0.377 1.513", "O -0.654 -1.864 2.163", "O 0.905 0.008 1.212", "Si 1.761 0.361 -0.142", "O 2.488 1.808 -0.048", "O 3.003 -0.659 -0.368", "O 0.673 0.294 -1.368", "Si -0.931 -0.030 -1.479", "O -1.759 1.186 -2.164", "O -1.233 -1.283 -2.465", "O -1.417 -0.318 0.061", "H -1.578 1.537 2.313", "H -1.453 -2.209 2.589", "H 1.957 2.606 0.093", "H 2.837 -1.610 -0.444", "H -1.753 2.063 -1.753", "H -0.822 -2.143 -2.287"], "the reactants' complex": ["O 2.484 -0.915 -0.928", "Si 1.244 -1.388 -1.855", "O 1.858 -2.125 -3.166", "O 0.282 -0.119 -2.258", "Si -1.250 0.316 -1.860", "O -2.250 0.336 -3.140", "O -1.265 1.772 -1.144", "O -1.804 -0.863 -0.863", "Si -1.112 -2.182 -0.179", "O -0.828 -1.927 1.401", "O -2.049 -3.503 -0.253", "O 0.292 -2.416 -0.997", "O 1.561 0.788 2.686", "P 0.399 1.615 2.088", "O -0.884 0.716 2.230", "O 0.233 2.867 3.041", "O 0.602 2.126 0.701", "O 2.056 -1.499 1.772", "O 2.946 1.620 -0.589", "O -2.946 1.761 1.144", "H 2.698 0.070 -0.842", "H 1.259 -2.526 -3.814", "H -2.241 1.090 -3.748", "H -0.544 1.961 -0.478", "H -0.874 -1.004 1.740", "H -2.216 -3.929 -1.108", "H 1.770 -0.161 2.288", "H -1.750 1.114 1.829", "H 0.084 2.664 3.982", "H 2.290 -1.372 0.822", "H 1.175 -1.922 1.755", "H 2.971 2.124 -1.417", "H 2.110 1.895 -0.139", "H -3.700 1.154 1.071", "H -2.601 1.861 0.231"], "saddle 1": ["O -2.333 2.384 -0.141", "Si -1.682 0.903 -0.273", "O -2.970 -0.089 -0.340", "O -0.767 0.766 -1.635", "Si 0.802 0.413 -1.947", "O 0.931 -0.688 -3.121", "O 1.620 1.785 -2.348", "O 1.490 -0.042 -0.543", "Si 0.815 -0.120 0.963", "O 1.763 1.197 1.556", "O 1.255 -1.166 2.131", "O -0.666 0.619 0.980", "O -2.312 -2.924 -0.753", "P -0.691 -2.886 -0.735", "O -0.251 -4.269 -0.094", "O -0.287 -1.765 0.179", "O -0.277 -2.834 -2.170", "O 1.846 3.145 -0.004", "O -0.447 4.365 0.276", "O 0.444 -3.840 2.427", "H -1.710 3.133 0.011", "H -2.819 -1.039 -0.510", "H 0.491 -1.555 -2.876", "H 1.406 2.272 -3.159", "H 1.836 2.344 0.697", "H 0.886 -2.075 2.130", "H -2.706 -3.215 0.087", "H -0.002 -4.189 0.873", "H 1.851 2.753 -0.922", "H 1.676 1.422 2.494", "H 0.972 3.651 0.098", "H -0.548 5.113 -0.336", "H -0.528 4.751 1.164", "H -0.272 -3.951 3.074", "H 1.182 -4.371 2.770"], "intermediate 1": ["O -2.300 2.507 -0.183", "Si -1.698 1.016 -0.341", "O -3.018 0.071 -0.482", "O -0.737 0.865 -1.670", "Si 0.811 0.404 -1.961", "O 0.869 -0.698 -3.148", "O 1.738 1.693 -2.362", "O 1.403 -0.160 -0.550", "Si 0.606 -0.357 0.895", "O 1.563 1.130 1.636", "O 1.240 -1.184 2.154", "O -0.744 0.609 0.927", "O -2.377 -2.832 -0.633", "P -0.773 -2.883 -0.608", "O -0.388 -4.248 0.067", "O -0.338 -1.767 0.337", "O -0.318 -2.801 -2.018", "O 1.776 3.162 0.072", "O -0.603 4.583 0.170", "O 0.656 -3.899 2.443", "H -1.688 3.273 -0.050", "H -2.902 -0.891 -0.591", "H 0.434 -1.551 -2.878", "H 1.613 2.140 -3.213", "H 2.447 0.924 1.980", "H 1.007 -2.136 2.226", "H -2.802 -3.078 0.208", "H -0.002 -4.170 0.997", "H 1.847 2.825 -0.844", "H 1.651 1.952 1.029", "H 0.949 3.697 0.093", "H -0.690 5.265 -0.515", "H -0.734 5.052 1.011", "H 0.055 -4.082 3.184", "H 1.450 -4.430 2.618"], "saddle 2": ["O -0.868 1.217 2.063", "Si -1.568 1.546 0.625", "O -2.168 3.055 0.632", "O -2.712 0.419 0.297", "Si -2.533 -1.046 -0.431", "O -3.762 -1.352 -1.453", "O -2.599 -2.248 0.663", "O -1.064 -0.999 -1.156", "Si 0.262 0.501 -1.656", "O -0.249 0.255 -3.200", "O 1.395 1.733 -2.077", "O -0.495 1.484 -0.587", "O 3.010 -2.451 -0.717", "P 1.633 -1.844 -0.223", "O 0.483 -2.760 -0.663", "O 1.759 -1.577 1.242", "O 1.448 -0.502 -1.023", "O -0.688 -1.431 2.481", "O 2.740 2.427 -0.050", "O 1.947 1.090 1.873", "H -0.848 0.257 2.335", "H -2.702 3.352 1.384", "H -3.876 -0.795 -2.238", "H -1.956 -2.136 1.405", "H -0.900 -0.455 -3.303", "H 1.995 1.515 -2.807", "H 3.037 -2.710 -1.655", "H -0.389 -1.995 -0.965", "H 1.963 0.124 1.655", "H 0.221 -1.575 2.118", "H -0.674 -1.769 3.390", "H 2.196 2.178 -0.908", "H 2.580 3.368 0.142", "H 2.386 1.841 0.794", "H 0.993 1.285 2.013"], "the products' complex": ["O -0.613 1.188 2.045", "Si -1.399 1.470 0.639", "O -2.081 2.934 0.805", "O -2.496 0.312 0.351", "Si -2.827 -1.216 -0.143", "O -4.357 -1.301 -0.696", "O -2.610 -2.231 1.111", "O -1.887 -1.602 -1.422", "Si 0.440 0.836 -1.849", "O -0.588 0.289 -2.977", "O 1.387 2.028 -2.428", "O -0.321 1.485 -0.580", "O 2.965 -2.303 -0.975", "P 1.561 -1.718 -0.494", "O 0.437 -2.645 -0.833", "O 1.753 -1.357 0.960", "O 1.427 -0.371 -1.332", "O -0.453 -1.417 2.553", "O 2.945 2.617 -0.069", "O 2.046 1.028 1.739", "H -0.622 0.244 2.377", "H -2.445 3.385 0.028", "H -5.081 -0.993 -0.131", "H -1.840 -2.040 1.705", "H -1.206 -0.407 -2.651", "H 1.932 1.887 -3.217", "H 2.962 -2.665 -1.878", "H -1.031 -2.088 -1.220", "H 2.006 0.051 1.384", "H 0.383 -1.532 2.033", "H -0.278 -1.762 3.442", "H 3.887 2.457 -0.236", "H 2.510 2.528 -0.944", "H 2.405 1.645 0.997", "H 1.089 1.265 1.908"], "saddle 3": ["O -1.474 3.257 -2.879", "Si -1.572 2.082 -1.752", "O -3.170 1.810 -1.608", "O -0.955 2.581 -0.303", "Si 0.011 1.771 0.743", "O -0.925 1.111 1.905", "O 1.056 2.781 1.477", "O 0.781 0.614 -0.103", "Si 0.568 -0.129 -1.562", "O -0.245 -1.588 -1.521", "O 1.620 0.211 -2.778", "O -0.731 0.760 -2.157", "O 4.040 -2.652 0.115", "P 2.868 -1.600 0.424", "O 3.613 -0.259 0.891", "O 2.211 -1.405 -0.919", "O 2.047 -2.045 1.589", "O -2.037 -1.854 0.361", "O -0.410 -1.501 2.298", "O -3.353 0.345 0.730", "H -0.605 3.469 -3.252", "H -3.421 1.287 -0.812", "H -0.713 0.180 2.179", "H 1.682 3.286 0.936", "H 0.345 -2.330 -1.309", "H 2.479 -0.226 -2.674", "H 4.532 -2.940 0.902", "H 4.127 0.179 0.191", "H -2.632 -1.029 0.438", "H -1.440 -1.744 -0.450", "H -1.400 -1.801 1.170", "H 0.536 -1.712 2.029", "H -0.575 -1.954 3.139", "H -2.685 0.759 1.322", "H -4.175 0.281 1.242"], "intermediate 2": ["O -1.444 0.825 3.288", "Si -0.986 -0.633 2.706", "O -1.205 -1.739 3.885", "O -1.992 -1.109 1.480", "Si -1.659 -0.992 -0.113", "O -2.646 0.099 -0.845", "O -1.690 -2.452 -0.841", "O -0.187 -0.374 -0.300", "Si 1.244 -0.269 0.562", "O 1.748 1.236 1.118", "O 2.185 -1.654 0.591", "O 0.507 -0.603 2.102", "O 0.938 -0.725 -3.122", "P 1.573 0.520 -2.416", "O 2.850 0.793 -3.334", "O 2.103 0.122 -1.037", "O 0.669 1.717 -2.451", "O -0.515 2.694 1.411", "O -1.292 2.400 -1.052", "O 1.018 -2.919 -1.739", "H -1.201 1.595 2.724", "H -0.875 -1.552 4.776", "H -3.610 -0.003 -0.861", "H -2.387 -3.100 -0.655", "H 2.296 1.715 0.478", "H 2.046 -2.175 1.396", "H 0.990 -1.604 -2.604", "H 3.294 1.640 -3.158", "H 0.399 2.308 1.391", "H -0.418 3.613 1.708", "H -0.994 2.572 -0.089", "H -0.455 2.097 -1.611", "H -1.913 1.619 -1.021", "H 1.521 -2.668 -0.934", "H 0.091 -2.995 -1.436"], "saddle 4": ["O -0.541 1.226 2.117", "Si -1.452 1.590 0.803", "O -2.009 3.092 1.072", "O -2.645 0.490 0.629", "Si -2.584 -0.965 -0.159", "O -3.887 -1.145 -1.126", "O -2.594 -2.163 0.956", "O -1.235 -0.966 -1.047", "Si 0.077 0.597 -1.727", "O -0.665 0.302 -3.164", "O 1.125 1.809 -2.290", "O -0.549 1.538 -0.544", "O 2.896 -2.385 -1.041", "P 1.585 -1.754 -0.432", "O 0.404 -2.709 -0.711", "O 1.852 -1.458 1.010", "O 1.301 -0.447 -1.241", "O -0.459 -1.402 2.569", "O 2.764 2.474 -0.238", "O 2.076 1.025 1.712", "H -0.574 0.273 2.417", "H -2.427 3.584 0.349", "H -4.770 -1.199 -0.730", "H -1.883 -2.071 1.633", "H -1.316 -0.414 -3.117", "H 1.622 1.595 -3.092", "H 2.836 -2.659 -1.974", "H -0.463 -2.040 -0.899", "H 2.064 0.046 1.428", "H 0.395 -1.555 2.101", "H -0.337 -1.734 3.472", "H 3.685 2.311 -0.498", "H 2.215 2.264 -1.041", "H 2.377 1.608 0.895", "H 1.116 1.244 1.907"]}, "run_times": ["search by a learned potential (OrbMol-v2) plus a model of solvation (35 atoms): 886 s on 32 vCPUs (Intel Xeon).", "convergence of saddles, with the descents to their ends, by B3LYP-D4 in C-PCM water, in PySCF, 5 runs (35 atoms): 1,633 to 7,800 s each on 16 vCPUs (AMD EPYC, Intel Xeon).", "relaxation of the lowest candidates by B3LYP-D4 in C-PCM water, in PySCF, 6 runs (26 to 35 atoms): 331 to 1,202 s each on 16 vCPUs (AMD EPYC, Intel Xeon).", "vibrations by B3LYP-D4 in C-PCM water, in PySCF, 17 runs (26 to 35 atoms): 827 to 1,584 s each on 32 vCPUs (AMD EPYC, Intel Xeon).", "def2-TZVPD single points in PySCF, in four functionals in SMD water, and in ωB97M-V also in C-PCM and a vacuum, 9 runs (35 atoms): 858 to 1,241 s each on 16 vCPUs (AMD EPYC, Intel Xeon).", "search by a learned potential (OrbMol-v2) plus a model of solvation, 3 runs (17 to 26 atoms): 208 to 428 s each on 16 vCPUs (AMD EPYC, Intel Xeon).", "relaxation of the lowest candidates by B3LYP-D4 in C-PCM water, in PySCF (18 atoms): 307 s on 8 vCPUs (AMD EPYC).", "vibrations by B3LYP-D4 in C-PCM water, in PySCF, 2 runs (17 to 18 atoms): 212 to 347 s each on 16 vCPUs (AMD EPYC).", "relaxation of the lowest candidates by B3LYP-D4 in C-PCM water, in PySCF, 2 runs (8 to 17 atoms): 66 to 276 s each on 4 vCPUs (AMD EPYC).", "search by a learned potential (OrbMol-v2) plus a model of solvation (8 atoms): 161 s on 4 vCPUs (AMD EPYC).", "vibrations by B3LYP-D4 in C-PCM water, in PySCF (8 atoms): 79 s on 4 vCPUs (AMD EPYC).", "def2-TZVPD single points in PySCF, in four functionals in SMD water, and in ωB97M-V also in C-PCM and a vacuum, 3 runs (8 to 18 atoms): 177 to 773 s each on 4 vCPUs (AMD EPYC).", "def2-TZVPD single points in PySCF, in four functionals in SMD water, and in ωB97M-V also in C-PCM and a vacuum (26 atoms): 1,090 s on 8 vCPUs (Intel Xeon)."]}